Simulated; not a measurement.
{"formula": "MgTa5Ru6", "space_group": "Immm", "property": "magnetic ground state among collinear orders", "method": {"name": "r²SCAN", "program": "dft", "known_error": "On metals with no moment on V to Ni or in an f shell in our tests, it told rightly whether a magnet has a net moment or is an antiferromagnet in 4 of 7, gave moments to 7 of 18 that have no magnetic order, and made weak magnets' moments several times too large. Its competing phases and elements may have used any of our builds. Put on one zero, their energies agreed within 0.13 meV per atom in nine of ten, but about one magnetic run in fifty ended in another state."}, "notes": ["The moments are spins alone, and a site's is that within a sphere whose radius is about 0.4 of its atom's shortest bond.", "A label such as Ru1 counts that element's sites, in the structure's order.", "The values with spin–orbit coupling rest on a further run, with no atom moved and the spins started along c. All the others leave it out.", "The polarisation is averaged over about 0.1 eV."], "caution": "Some of these results are doubtful; see the notes after them.", "values": {"magnetic_order": "ferromagnetic", "kind_of_order_is_decided_in_this_method": false, "net_moment_μB_per_formula_unit": 0.82, "magnetisation_T": 0.051, "site_moments_μB": {"Ru1": 0.09, "Ru2": 0.18}, "spin_polarisation_at_fermi_level_percent": 40, "with_spin_orbit": {"net_spin_moment_μB_per_formula_unit": 0.51}, "without_it_on_the_same_k_points": {"net_spin_moment_μB_per_formula_unit": 0.64}, "list_of_orders": [{"order": "parallel spins", "energy_meV_per_magnetic_atom": 0}, {"order": "no moments", "energy_meV_per_magnetic_atom": 2.7}]}, "structure": {"cell": {"a": 4.448, "b": 6.274, "c": 13.319}, "sites": [["Mg", "2a", 0, 0, 0], ["Ta", "2d", 0.5, 0, 0.5], ["Ta", "4i", 0, 0, 0.335], ["Ta", "4j", 0.5, 0, 0.1654], ["Ru", "4h", 0, 0.249, 0.5], ["Ru", "8l", 0, 0.25, 0.1681]], "relaxed_in": "r²SCAN", "starting_structure": "a calculated one from the Alexandria database"}, "ground_state": {"method": "r²SCAN", "program": "dft", "energy_above_hull_meV_per_atom": 39}, "notes_on_the_results": {"notes": ["By their coarse meshes of k-points, the list's energies can be several meV off.", "The magnetic order is undecided, since the lowest states are too close to rank with confidence. One of them has no moments, and the values are for another. DFT often gives a metal weak moments that the real one lacks, so this one's may not be real.", "This is the lowest state found from eight collinear starts. The list's distances and energies, per magnetic atom, are from rougher runs with fewer k-points, on the structure relaxed from parallel spins. With the full k-points, and relaxed only where that promised a gain, the best other state lies 1.1 meV per magnetic atom higher. The atoms that count as magnetic here are 2/3 of the Ru."]}}